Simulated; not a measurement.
{"capacitor": "A film of tetragonal (P4mm) PbTiO₃ (001), 17 cation planes thick, ending in PbO, at the polar bulk's lattice, between Ir-ended IrAl(001) electrodes", "model": "It's a periodic stack at 0 K, which starts as one domain with abrupt, coherent interfaces, though the search may move their outermost anions. One slab of the electrode joins the film's top to the next image's bottom, which shorts the capacitor. The cell's area is 15.0 Å², each plane has 1 of the film's cations, and the electrodes are strained onto it. All but three planes at each face of the film move sideways as one, so in its middle the octahedra can't tilt, nor the film polarise in its plane. Each electrode is centred on the fourfold axis of a simple perovskite's cell, and the stack is held to whatever symmetry it has.", "method": "Plane-wave PAW DFT in VASP 6.6.1 at 520 eV, with 6 irreducible k-points, Gaussian smearing of 0.15 eV and no spin. For each face the learned potential PET-MAD proposed structures, from the registries that keep a simple perovskite's fourfold axis, at one orientation of the electrode. The whole stack's atoms and its third cell vector were then relaxed in r²SCAN+rVV10, with PET-MAD proposing the steps. Every other method is a single point on that structure. A barrier is the distance from the Fermi level to the film's band edge, extrapolated to its outermost cations along the straight line of the electrostatic potential at its middle's atoms, whose slope is the field. In a polar (001) fluorite that line is fitted with a tail from each face, which falls to 31% a plane, so its field is the one that the middle would have without the faces' distortions. r²SCAN+rVV10's edges are those of a crystal that repeats the film's middle, on a Γ-centred mesh and without spin–orbit coupling. Each other method's edges are those, moved by its difference from r²SCAN+rVV10 in the bulk. r²SCAN+rVV10, PBEsol, LDA and RPBE, whose gaps are too small, are each self-consistent in the whole stack, as is TASK, whose gap is wider. The values with HSE06's edges keep r²SCAN+rVV10's potential and Fermi level in the stack. HSE06's shift of the bulk's edges is calculated with the PAW file Pb_d, and everything else with Pb_d_GW. The polarisation is the Berry phase of the crystal that repeats the middle, and the displacement field adds the electrons' response to the film's field, by PBEsol's optical permittivity. A layer's offset is null where it lacks a fifth or more of the bulk's anions. A contact is a pair within 1.2 times the sum of its covalent radii, and isn't a bond where anions lie between two metals.", "known_errors": "These ideal interfaces miss our marks against measured ones, which are rough, oxidised and full of defects. Our 52 barriers with HSE06's edges are a mean of 0.6 eV (28%) off, counting three that we couldn't calculate as wholly wrong, and their changes between electrodes 0.47 eV (94%), with 71% of signs right. In GaN the Fermi level always came out too near the valence band, by up to 1.2 eV. In our own tests, HSE06 in the whole stack differed from its edges alone by a mean of 0.15 eV, and by up to 0.7 (25%). An electrode twice as thick moved two stacks' barriers by up to 0.07 eV (3%), and Quantum ESPRESSO matched VASP's PBEsol barriers to a mean of 0.01 eV (under 1%). The barriers' changes on switching also miss our mark. Eight are a mean of 0.7 eV (130%) from measured ones, which is worse than guessing no change. SrRuO₃'s screening length on BaTiO₃ is 2.1 and 3.4 times two measured ones. An electrode twice as thick moved two stacks' changes by 0.05 eV (14 and 10%). Faces of nearly the same energy can have very different barriers, and the search can miss a lower one. Between HfO₂, Hf₀.₅Zr₀.₅O₂ and ZrO₂ on one electrode, beyond the usual shift between those films, 30% of the barriers differed by over 0.25 eV (14% of their mean), and the worst by 2.5 eV, which can reverse the change on switching. So such a difference may come from the face that was found, and not from the film or electrode.", "numerical_checks": "The relaxation took 8 DFT points, and left a largest force of 0.027 eV/Å. A single point with spin ended with moments of up to 0.16 µB, on Ir, and an energy 0.006 eV a cell lower. A finer k-mesh moves PBEsol's barriers by up to 0.059 eV (3.5% of its gap), and the voltage across the film from -0.035 to 0.039 V (by 212%). Spin moves r²SCAN+rVV10's barriers by up to 0.010 eV (0.5% of its gap), and the voltage across the film from 0.002 to 0.005 V.", "doubts": ["The electrode is strained by up to 8.3%.", "Some of these results are doubtful; see the notes after them."], "the_film's_bulk": {"lattice": "stress-free", "atoms_in_its_cell": 5, "that_cell's_r²SCAN+rVV10_edges_A": [3.879, 3.879, 4.179], "angles_deg": [90.0, 90.0, 90.0], "gaps_eV": {"r²SCAN+rVV10": 2.04, "PBEsol": 1.7, "LDA": 1.64, "RPBE": 1.78, "TASK": 2.55, "HSE06": 2.94}, "the_polar_phase's_r²SCAN+rVV10_polarisation_across_the_film_uC_per_cm2": 91.8, "its_PBEsol_optical_permittivity": 6.77}, "the_electrodes": {"crystal": "CsCl-type IrAl", "face": "Ir-ended IrAl(001)", "r²SCAN+rVV10_bulk_a_b_c_A": [2.99, 2.99, 2.99], "principal_strains_to_fit_the_film_percent": [-8.3, -8.3], "atomic_planes": 7, "atoms_in_its_first_plane": {"Ir": 2}}, "on_switching": {"about": "The downward state is the upward one inverted. Each electrode keeps one registry in both polarities, but its bonding can change. The effective screening length is ε₀ times the barrier's change over the displacement field's, and is negative where that bonding outweighs the imperfect screening.", "either_electrode": {"electron_barrier_with_the_polarisation_pointing_away_less_towards_it_eV": {"r²SCAN+rVV10": 0.0, "PBEsol": 0.04, "LDA": 0.06, "RPBE": 0.03, "TASK": 0.1, "the_methods_agree_in_sign": "too close to tell", "PBEsol_on_a_finer_k-mesh": -0.04, "r²SCAN+rVV10_with_spin": -0.01}, "r²SCAN+rVV10_effective_screening_length_A": 0.0}}, "polarised_upwards": {"outcome": "It stays polar, with 100% of the bulk's polarisation across its middle.", "between_the_outermost_cation_planes_A": 33.5, "barriers_at_the_bottom_and_top_eV": {"HSE06's edges on r²SCAN+rVV10's line-up": {"for_electrons": [1.34, 1.34], "for_holes": [1.6, 1.59]}, "r²SCAN+rVV10": {"for_electrons": [0.81, 0.81], "for_holes": [1.22, 1.22]}, "PBEsol": {"for_electrons": [0.68, 0.64], "for_holes": [1.01, 1.04]}, "LDA": {"for_electrons": [0.64, 0.57], "for_holes": [1.0, 1.06]}, "RPBE": {"for_electrons": [0.7, 0.67], "for_holes": [1.07, 1.11]}, "TASK": {"for_electrons": [1.01, 0.91], "for_holes": [1.53, 1.63]}, "PBEsol_on_a_finer_k-mesh": {"for_electrons": [0.66, 0.7], "for_holes": [1.02, 0.99]}, "r²SCAN+rVV10_with_spin": {"for_electrons": [0.82, 0.82], "for_holes": [1.22, 1.21]}}, "upward_field_in_the_film_MV_per_cm": {"r²SCAN+rVV10": 0.0, "PBEsol": -0.1, "LDA": -0.2, "RPBE": -0.1, "TASK": -0.3}, "r²SCAN+rVV10_in_the_middle": {"upward_polarisation_of_its_structure_at_no_field_uC_per_cm2": 92.1, "upward_displacement_field_uC_per_cm2": 92.2, "strain_across_the_film_percent": 0.2}, "r²SCAN+rVV10_cation_planes_from_the_bottom": {"height_A": [0.0, 1.93, 4.16, 6.1, 8.34, 10.27, 12.52, 14.46, 16.7, 18.64, 20.89, 22.83, 25.08, 27.02, 29.27, 31.21, 33.5], "cations'_offset_above_their_layer's_anions_A": [0.57, 0.34, 0.47, 0.34, 0.47, 0.34, 0.48, 0.34, 0.48, 0.34, 0.48, 0.34, 0.48, 0.34, 0.48, 0.35, 0.51], "that_offset_in_the_bulk_A": [0.47, 0.34, 0.47, 0.34, 0.47, 0.34, 0.47, 0.34, 0.47, 0.34, 0.47, 0.34, 0.47, 0.34, 0.47, 0.34, 0.47], "states_at_the_Fermi_level_per_eV_and_cation": [0.13, 0.041, 0.0046, 0.0013, 0.00012, 4.1e-05, 5.8e-06, 1.7e-06, 4e-07, 1.5e-06, 1.6e-06, 3.7e-05, 3.5e-05, 0.00084, 0.0013, 0.024, 0.054], "cations'_mean_Bader_charge_e": [1.39, 2.28, 1.42, 2.29, 1.43, 2.29, 1.43, 2.29, 1.43, 2.29, 1.43, 2.29, 1.43, 2.29, 1.43, 2.28, 1.12]}, "r²SCAN+rVV10_interfaces": {"bottom": {"outermost_cations_to_the_electrode's_first_plane_A": 2.62, "that_plane's_buckling_A": 0.22, "outermost_non-metals'_heights_beyond_those_cations_A": {"O": [0.57]}, "contacts_from_the_film_to_the_electrode": [{"pair": "O–Ir", "per_nm2": 6.6, "shortest_and_mean_A": [1.94, 1.94]}, {"pair": "Pb–Ir", "per_nm2": 6.6, "shortest_and_mean_A": [2.73, 2.73]}], "Bader_charge_of_the_electrode's_nearer_half_e_per_nm2": 1.19, "outermost_non-metals'_mean_Bader_charges_e": {"O": -1.05}, "search": "Of 4 structures relaxed on PET-MAD, no other was distinct and low enough to try in DFT."}, "top": {"outermost_cations_to_the_electrode's_first_plane_A": 2.65, "that_plane's_buckling_A": 0.05, "outermost_non-metals'_heights_beyond_those_cations_A": {"O": [-0.51]}, "contacts_from_the_film_to_the_electrode": [{"pair": "Pb–Ir", "per_nm2": 6.6, "shortest_and_mean_A": [2.68, 2.68]}], "Bader_charge_of_the_electrode's_nearer_half_e_per_nm2": -1.69, "outermost_non-metals'_mean_Bader_charges_e": {"O": -1.16}, "search": "Of 4 structures relaxed on PET-MAD, no other was distinct and low enough to try in DFT."}}, "r²SCAN+rVV10_structure": {"formula": "Pb9O25Ti8Ir8Al6", "cell_A": [[3.879, 0.0, 0.0], [0.0, 3.879, 0.0], [0.0, 0.0, 48.994]], "atoms_x_y_z_A": "Ir 0.00 0.00 -6.01; Ir 1.94 1.94 -5.90; Al 1.94 0.00 -4.25; Al 0.00 1.94 -4.25; Ir 0.00 0.00 -2.73; Ir 1.94 1.94 -2.51; O 1.94 1.94 -0.57; Pb 0.00 0.00 0.00; O 1.94 0.00 1.59; O 0.00 1.94 1.59; Ti 1.94 1.94 1.93; O 1.94 1.94 3.69; Pb 0.00 0.00 4.16; O 1.94 0.00 5.76; O 0.00 1.94 5.76; Ti 1.94 1.94 6.10; O 1.94 1.94 7.87; Pb 0.00 0.00 8.34; O 1.94 0.00 9.93; O 0.00 1.94 9.93; Ti 1.94 1.94 10.27; O 1.94 1.94 12.04; Pb 0.00 0.00 12.52; O 1.94 0.00 14.11; O 0.00 1.94 14.11; Ti 1.94 1.94 14.46; O 1.94 1.94 16.22; Pb 0.00 0.00 16.70; O 1.94 0.00 18.30; O 0.00 1.94 18.30; Ti 1.94 1.94 18.64; O 1.94 1.94 20.41; Pb 0.00 0.00 20.89; O 1.94 0.00 22.49; O 0.00 1.94 22.49; Ti 1.94 1.94 22.83; O 1.94 1.94 24.60; Pb 0.00 0.00 25.08; O 1.94 0.00 26.68; O 0.00 1.94 26.68; Ti 1.94 1.94 27.02; O 1.94 1.94 28.79; Pb 0.00 0.00 29.27; O 1.94 0.00 30.87; O 0.00 1.94 30.87; Ti 1.94 1.94 31.21; O 1.94 1.94 32.99; Pb 0.00 0.00 33.50; Ir 1.94 1.94 36.13; Ir 0.00 0.00 36.18; Al 1.94 0.00 37.82; Al 0.00 1.94 37.82; Ir 0.00 0.00 39.55; Ir 1.94 1.94 39.63; Al 1.94 0.00 41.31; Al 0.00 1.94 41.31"}}, "notes_on_the_results": {"doubts": ["In this stack, a finer k-mesh moves PBEsol's barriers by up to 0.059 eV (3.5% of its gap), and the voltage across the film from -0.035 to 0.039 V (by 212%)."]}, "run_times": ["r²SCAN+rVV10 relaxation of the film's bulk crystal in VASP (5 atoms): 538 s on 32 vCPUs (AMD EPYC).", "r²SCAN+rVV10, PBEsol, LDA, RPBE, TASK band edges of the film's bulk crystal in VASP (5 atoms): 48 s on 32 vCPUs (AMD EPYC).", "r²SCAN+rVV10, HSE06 band edges of the film's bulk crystal in VASP (5 atoms): 689 s on 32 vCPUs (AMD EPYC).", "r²SCAN+rVV10 Berry phases and PBEsol optical permittivity of the film's bulk crystal in VASP (5 atoms): 880 s on 32 vCPUs (AMD EPYC).", "r²SCAN+rVV10 relaxation of an electrode's bulk crystal in VASP (2 atoms): 121 s on 16 vCPUs (AMD EPYC).", "search for an interface's structure with the learned potential PET-MAD, 2 runs (31 atoms): 44 to 49 s each on 8 vCPUs (AMD EPYC).", "first relaxation of a capacitor with the learned potential PET-MAD (56 atoms): 26 s on 8 vCPUs (Intel Xeon).", "r²SCAN+rVV10 relaxation of a capacitor in VASP, with steps from PET-MAD (56 atoms): 1,995 s on 32 vCPUs (AMD EPYC).", "r²SCAN+rVV10 single point of a capacitor in VASP, with Bader charges by critic2 (56 atoms): 345 s on 32 vCPUs (AMD EPYC).", "PBEsol, LDA, RPBE single points of a capacitor in VASP (56 atoms): 284 s on 32 vCPUs (Intel Xeon).", "PBEsol single point of a capacitor in VASP (56 atoms): 346 s on 32 vCPUs (AMD EPYC).", "r²SCAN+rVV10 single point of a capacitor with spin in VASP (56 atoms): 844 s on 32 vCPUs (AMD EPYC).", "TASK single point of a capacitor in VASP (56 atoms): 368 s on 32 vCPUs (AMD EPYC).", "r²SCAN+rVV10 band edges and Berry phase of a crystal that repeats the film's middle in VASP (5 atoms): 109 s on 32 vCPUs (Intel Xeon)."]}